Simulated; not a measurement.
{"step": "RuF4* → RuF3* + F*", "face": "RuAl(100)", "about": "Part of a network of reactions for the thermal atomic layer deposition of RuAl on itself. The slab was cut from the crystal at rev-vdW-DF2's lattice (a = 2.993 Å), and is 8.8 Å thick, with its lowest 57% of atoms held and Al outermost. In rev-vdW-DF2 it had the lowest surface energy of 8 endings of 5 low-index faces that aren't polar, each in its smallest cell, at chemical potentials midway between those of the film's equilibria with its two neighbouring solids. In rev-vdW-DF2's tests of this slab with Cl, CO and an adatom, a finer k-mesh than the energies' moved an energy of adsorption by up to 0.02 eV (0.9%), a wider cell (where the site was the same) by 0.02 eV (0.9%), and more held layers by 0.02 eV (1.2%), where the percentages are of those energies' mean size.", "method": "Plane-wave PAW DFT in our DFT code. rev-vdW-DF2 made the structures and vibrations, from starts that learned potentials proposed, and r²SCAN+rVV10, optB88-vdW and RPBE are single points on those structures. optB88-vdW is close kin to rev-vdW-DF2, so their agreement shows little, and RPBE has no dispersion, so it binds large fragments too weakly. A star marks what is adsorbed. Each fragment is alone in its cell on a clean face, where a film that grows is crowded and rough. Energies are electronic, with no zero-point energy unless they say so. The slab is Al48Ru36, with its lowest 48 atoms held, in a cell of 1.07 nm² by 25 Å, with a dipole correction. Its k-mesh is 2×2 shifted for structures and 3×3 for energies, which are extrapolated from a Gaussian smearing of 0.2 eV. Each energy had a search for lower electronic states. rev-vdW-DF2's also tested for a magnet, and the other methods have spin only where it found one. Wavenumbers are with the slab held still, so by the reduced mass the stretch of a bond to one of its atoms is too low, by up to about half where that atom is much the lighter. Reactants and products are each at their lowest found, and apart, from runs that aren't among those timed here. Atoms count as bonded within 1.22 times the sum of their covalent radii plus 0.1 Å, and hollows of different stacking aren't told apart.", "search": "The learned potential PET-MAD began 18 scans and 40 guesses with the bonds half made, and refined the lowest, which it also tried at 24 other places. Another learned potential climbed from 32 copies of the lowest tops. DFT tried 2 of the lowest paths, and a lower one may exist. Moves between sites and conformers are taken to be faster than the step. One calculator jumped between all these structures, which is the likely cause of any warning on its trajectory's energy.", "known_errors": ["Against 15 barriers of small molecules on Ru, Rh, Ir and NiAl, derived from measurements (three are those of functionals that match molecular beams, one of them RPBE), the mean absolute error was 0.41 eV (46% of the mean size) in rev-vdW-DF2, 0.50 (55%) in r²SCAN+rVV10, 0.35 (39%) in optB88-vdW and 0.16 (18%) in RPBE. On average rev-vdW-DF2 put the 7 from the gas 0.56 eV (77%) too low, the 5 splittings on the surface 0.29 eV (31%) too low and the 3 recombinations 0.28 eV (22%) too high. In rev-vdW-DF2, 29 differences between them of over 0.2 eV (0.87 on average) were 58% off, and 86% had the right sign. So rev-vdW-DF2 missed our pass mark (0.2 eV and 25%, with differences under 50% off and 85% right in sign). RPBE met it. Trends between faces are barely tested. No measured case had a halogen, a precursor or a large ligand, or was on Mo or a silicide.", "In all 26 whole reactions that were checked against tabulated enthalpies (of metal halides, carbonyls and RuO₄), all four methods put the way from the gaseous precursor to the film too far uphill, by a mean 1.6 to 1.9 eV a molecule (47% to 57% of the mean size). Their spread doesn't show this error, and how it's shared among the steps is unknown.", "A random 162 steps were searched again on PET-MAD alone, about three times as hard and from another seed. In rev-vdW-DF2 its top was over 0.1 eV lower (about 14% of a typical barrier) in 24, and that much higher in 11. Only 10 of the lower ones were converged saddles that lead to the products, and those were at most 0.5 eV lower.", "As a test of the program alone, VASP made r²SCAN+rVV10 single points on the same structures for 1099 steps of smaller fragments without spin. Its barriers differed from our DFT code's by a mean 0.004 eV (0.6% of their mean size), and by at most 0.03."], "outcome": "The top is a saddle that was converged on DFT's forces, with a negative curvature along its mode. DFT relaxations from its two sides gave the structures before and after it. Those could stop at 0.05 eV/Å, so either may be a shelf and no true minimum.", "top_above_the_reactants_eV": {"rev-vdW-DF2": 0.64, "r²SCAN+rVV10": 0.75, "optB88-vdW": 0.61, "RPBE": 0.47, "range": "0.28 eV, 45% of their mean size (0.14 eV without RPBE)"}, "reaction_energy_eV": {"rev-vdW-DF2": 0.14, "r²SCAN+rVV10": 0.58, "optB88-vdW": 0.16, "RPBE": -0.15, "range": "0.73 eV, 283% of their mean size (0.44 eV without RPBE)", "signs": "differ, but only by RPBE's"}, "rates": {"about": "By transition-state theory, at kT/h over the highest in free energy of the top and the two sides, with no tunnelling, diffusion or count of equivalent paths. Where two fragments meet, a constant is per site, and is to be multiplied by both coverages. The adsorbate's atoms vibrate harmonically on a rigid slab, with imaginary modes and those under 50 cm⁻¹ raised to that, which understates the entropy of what is loosely bound.", "°C": [200, 300, 400], "forward": {"rev-vdW-DF2_zero_point_change_to_the_top_eV": -0.04, "rev-vdW-DF2_prefactor_over_the_top_at_300_°C_per_s": "2.3e+13", "log10_rate_constant_per_s": {"rev-vdW-DF2": [6.9, 8.1, 8.9], "r²SCAN+rVV10": [5.8, 7.2, 8.1], "optB88-vdW": [7.3, 8.4, 9.2], "RPBE": [8.8, 9.6, 10.2], "range": [3.0, 2.4, 2.1], "range_without_RPBE": [1.5, 1.2, 1.1]}}, "backward": {"rev-vdW-DF2_zero_point_change_to_the_top_eV": -0.03, "rev-vdW-DF2_prefactor_over_the_top_at_300_°C_per_s": "4.6e+12", "log10_rate_constant_per_s": {"rev-vdW-DF2": [7.5, 8.4, 9.1], "r²SCAN+rVV10": [11.1, 11.4, 11.6], "optB88-vdW": [8.1, 8.9, 9.5], "RPBE": [6.3, 7.4, 8.2], "range": [4.8, 4.0, 3.4], "range_without_RPBE": [3.6, 3.0, 2.5]}}}, "in_rev-vdW-DF2": {"apart": {"RuF4*": "Ru to 4 Al and 1 Ru; F to 1 Al (×4)", "RuF3*": "Ru to 4 Al and 1 Ru; F to 1 Al (×2)", "F*": "F to 1 Al"}, "along_the_path": {"before": {"eV_against_the_top_on_the_structures_mesh": -0.66, "parting_Ru1–F5_Å": 2.11, "bonded": "Ru to 4 Al and 1 Ru; F to 1 Al (×4)"}, "top": {"eV_against_the_top_on_the_structures_mesh": 0.0, "parting_Ru1–F5_Å": 2.86, "bonded": "Ru to 4 Al and 1 Ru; F to 1 Al (×4)"}, "after": {"eV_against_the_top_on_the_structures_mesh": -0.91, "parting_Ru1–F5_Å": 4.56, "bonded": "Ru to 4 Al and 1 Ru; F to 1 Al (×4)"}}, "at_the_top": {"bonds_to_the_slab_Å": {"Ru1–Al(s)": [2.54, 2.67, 2.73, 2.77], "Ru1–Ru(s)": [2.97], "F2–Al(s)": [1.78], "F3–Al(s)": [1.75], "F4–Al(s)": [1.79], "F5–Al(s)": [1.78]}, "own_bonds_Å": {"Ru1–F2": 2.12, "Ru1–F4": 2.11}, "bader_charge_e": -3.43, "bader_charges_e": {"Ru1": 0.01, "F2": -0.83, "F3": -0.88, "F4": -0.83, "F5": -0.91}, "work_function_eV": {"clean": 3.36, "with_it": 4.46}, "d_band_centre_of_the_bonded_atoms_when_clean_eV": -1.24, "moment_of_the_cell_μB": 1.17, "largest_move_of_a_slab_atom_Å": 0.27, "wavenumbers_cm-1": "111i 60 82 104 115 118 154 166 188 327 357 437 449 456 483", "structure_Å": "Ru1 0.00 0.00 1.78; F2 -0.34 2.09 1.94; F3 2.34 0.60 1.94; F4 0.48 -2.05 1.93; F5 -2.64 -1.09 1.77; Ru(s) 0.12 0.07 -1.19; Al(s) -0.31 2.17 0.16; Al(s) 2.23 0.49 0.20; Al(s) -2.00 -0.39 0.26; Al(s) 0.54 -2.04 0.15"}}, "notes": ["Past the top further bonds part, to give RuF2* + 2 F*, so the path doesn't end at the equation's products, and any backward rate follows only from detailed balance."], "run_times": ["a search for a fragment's poses with the learned potential PET-MAD (89 atoms): 409 s on 16 vCPUs (AMD EPYC).", "a search for a step's saddles with the learned potential PET-MAD (89 atoms): 1,664 s on 16 vCPUs (Intel Xeon).", "rev-vdW-DF2 search for a saddle and its ends in our DFT code, with the learned potential PET-MAD choosing the steps, 2 runs (89 atoms): 776 to 1,009 s each on 16 vCPUs (AMD EPYC).", "rev-vdW-DF2 relaxation of a slab in our DFT code (84 atoms): 28 s on 16 vCPUs (AMD EPYC).", "rev-vdW-DF2 single point on a slab in our DFT code, with a search for lower electronic states, 3 runs (84 to 89 atoms): 19 to 276 s each on 16 vCPUs (AMD EPYC).", "r²SCAN+rVV10 single point on a slab in our DFT code, with a search for lower electronic states, 2 runs (84 to 89 atoms): 89 to 1,070 s each on 16 vCPUs (AMD EPYC, Intel Xeon).", "optB88-vdW single point on a slab in our DFT code, with a search for lower electronic states, 2 runs (84 to 89 atoms): 42 to 278 s each on 16 vCPUs (AMD EPYC, Intel Xeon).", "RPBE single point on a slab in our DFT code, with a search for lower electronic states, 2 runs (84 to 89 atoms): 21 to 129 s each on 16 vCPUs (AMD EPYC).", "searches for saddles and their ends with a learned potential, and not DFT (89 atoms): 9 s on one shared H100.", "rev-vdW-DF2 force constants of an adsorbate by finite differences in our DFT code (89 atoms): 520 s on 16 vCPUs (AMD EPYC)."]}